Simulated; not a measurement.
{"formula": "Ba5Ga2", "space_group": "Ibam", "property": "Bader charges", "method": {"name": "r²SCAN, with Bader's analysis of the density", "program": "our DFT code", "known_error": "In our tests on over 100 crystals, our DFT code's and VASP's mean charges of an element differed by 0.01 e in the median, and by about 0.3 e at most, in perchlorates, where our DFT code's match a calculation with all the electrons."}, "notes": ["Sites are numbered by element in the order of the structure's list, and are given only where an element's atoms differ by 0.05 e or more.", "A Bader charge is not an oxidation state: in a salt it's usually smaller, and in an alloy it also counts how the atoms share the space.", "Our own script averages the atoms' charges, and gives any maximum of the density on a bond between two like atoms of a non-metal or metalloid to those atoms.", "Electrons between the atoms, as in an electride, count as an atom's unless the density has a maximum there."], "caution": "The crystal's structure or ground state is in some doubt; see the notes after the results.", "structure": {"cell": {"a": 8.409, "b": 17.41, "c": 8.027}, "sites": [["Ba", "4a", 0, 0, 0.25], ["Ba", "8g", 0, 0.2299, 0.25], ["Ba", "8j", 0.1392, 0.4178, 0], ["Ga", "8j", 0.2501, 0.1194, 0]], "relaxed_in": "r²SCAN", "starting_structure": "a calculated one from the Alexandria database"}, "values": {"mean_charges_e": {"Ba": 0.87, "Ga": -2.18}, "charges_of_unlike_sites_e": {"Ba1": 0.88, "Ba2": 0.9, "Ba3": 0.84}, "mean_basin_volumes_Å3": {"Ba": 36.5, "Ga": 55.5}}, "ground_state": {"method": "r²SCAN", "program": "our DFT code", "energy_above_hull_meV_per_atom": 22, "magnetic_order": "ferrimagnetic", "kind_of_order_is_decided_in_this_method": false}, "notes_on_the_results": {"notes": ["The remaining notes are on the crystal's structure and ground state.", "The magnetic order is undecided, since the lowest states are too close to rank with confidence. DFT often gives a metal weak moments that the real one lacks, so this one's may not be real."]}, "run_times": {"this_property": ["Our DFT code, r²SCAN single point with Bader charges, 2 runs (14 atoms, 147 k-points, spin-polarised): 61 to 88 s each on 16 vCPUs (AMD EPYC)."]}}